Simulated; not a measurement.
{"formula": "SrYCuTe2S", "space_group": "Cmcm", "property": "Seebeck coefficient against doping and temperature", "of": {"carriers": "holes"}, "method": {"name": "Boltzmann equation at a constant relaxation time, on HSE06's bands with spin–orbit coupling, as our own script fitted them to its levels and r²SCAN's", "program": "The DFT code and BoltzTraP2 26.3.1", "known_error": "In our tests on 16 doped crystals with gaps under 1 eV in r²SCAN, it missed 66 measured coefficients by 20 μV/K in the median, and nine in ten by under 70. Our checks add no k-points between the lines that a note describes, so a value can occasionally be off by several times what they show, above all where many bands cross near an edge, as in a supercell."}, "notes": ["Each mass is that of one parabolic band with as many holes and the same conductivity or Seebeck coefficient.", "The values without an axis are for grains of all orientations side by side.", "While one sign of carrier conducts, the coefficient depends on how the relaxation time changes with energy, and not on its length. The second set of values has scattering in proportion to the density of states, which in doped crystals missed measurements by more, nearly always falling short, and sometimes had the wrong sign.", "Doping only moves the Fermi level in the static crystal's bands, which is crude at 10²¹ per cm³. Phonon drag and polarons are left out, and whether the crystal can be so doped or so heated isn't calculated.", "The remaining notes are on the crystal's structure and ground state.", "r²SCAN+rVV10 puts Cu's and Ag's filled d levels too high, so such a compound's gap is typically 0.6 to 1.1 eV too narrow, and can close.", "With spin–orbit coupling a gap in r²SCAN+rVV10 is usually too narrow, so it needn't be nearer the real one than the gap without."], "values": {"net_doping_per_cm3": [1e+18, 1e+19, 1e+20, 1e+21], "seebeck_coefficient_microvolt_per_K": {"300 K": [403, 223, 116, 23], "600 K": [545, 352, 181, 48], "900 K": [602, 414, 226, 76]}, "seebeck_coefficient_with_scattering_by_density_of_states_microvolt_per_K": {"300 K": [317, 134, 46, 1], "600 K": [438, 247, 105, 5], "900 K": [501, 321, 151, 16]}, "seebeck_coefficient_by_axis_microvolt_per_K": {"a": {"300 K": [406, 226, 121, 20], "600 K": [550, 356, 184, 43], "900 K": [604, 415, 226, 68]}, "b": {"300 K": [418, 238, 120, 24], "600 K": [556, 362, 186, 49], "900 K": [610, 420, 230, 76]}, "c": {"300 K": [356, 169, 38, 55], "600 K": [460, 267, 107, 121], "900 K": [523, 358, 196, 184]}}, "conductivity_over_relaxation_time_1e18_per_ohm_m_s": {"300 K": [0.065, 0.62, 5.3, 39], "600 K": [0.055, 0.54, 5.1, 38], "900 K": [0.05, 0.5, 4.8, 35]}, "conductivity_over_relaxation_time_by_axis_1e18_per_ohm_m_s": {"a": {"300 K": [0.11, 1.1, 9.6, 71], "600 K": [0.099, 0.98, 9.4, 68], "900 K": [0.092, 0.91, 8.8, 63]}, "b": {"300 K": [0.057, 0.56, 5.4, 42], "600 K": [0.054, 0.53, 5.2, 40], "900 K": [0.051, 0.5, 4.9, 38]}, "c": {"300 K": [0.026, 0.22, 0.88, 3.7], "600 K": [0.013, 0.12, 0.7, 4.1], "900 K": [0.0081, 0.076, 0.59, 4.9]}}, "undoped_seebeck_coefficient_microvolt_per_K": {"600 K": -48, "900 K": -45}, "undoped_seebeck_coefficient_with_scattering_by_density_of_states_microvolt_per_K": {"600 K": -278, "900 K": -279}, "undoped_seebeck_coefficient_by_axis_microvolt_per_K": {"a": {"600 K": 28, "900 K": 9}, "b": {"600 K": 37, "900 K": 42}, "c": {"600 K": -533, "900 K": -482}}, "undoped_conductivity_over_relaxation_time_1e18_per_ohm_m_s": {"600 K": 0.00013, "900 K": 0.0074}, "undoped_conductivity_over_relaxation_time_by_axis_1e18_per_ohm_m_s": {"a": {"600 K": 0.00022, "900 K": 0.013}, "b": {"600 K": 0.00012, "900 K": 0.0067}, "c": {"600 K": 5.4e-05, "900 K": 0.0029}}, "undoped_carriers_of_each_sign_per_cm3": {"600 K": 1100000000000000.0, "900 K": 6.7e+16}, "fermi_level_below_the_valence_band_top_eV": {"300 K": [-0.05, 0.02, 0.12, 0.4], "600 K": [-0.18, -0.05, 0.09, 0.39], "900 K": [-0.33, -0.15, 0.05, 0.37]}, "conductivity_mass_in_electron_masses": {"300 K": [0.43, 0.46, 0.53, 0.73], "600 K": [0.51, 0.52, 0.55, 0.75], "900 K": [0.57, 0.57, 0.59, 0.8]}, "seebeck_mass_in_electron_masses": {"300 K": [0.49, 0.54, 0.93, 0.75], "600 K": [0.75, 0.77, 0.88, 0.81], "900 K": [0.83, 0.83, 0.86, 0.88]}, "highest_power_factor_over_relaxation_time_1e10_W_per_m_K2_s": {"300 K": 7.6, "600 K": 18, "900 K": 28}, "doping_at_that_power_factor_per_cm3": {"300 K": 1e+20, "600 K": 2e+20, "900 K": 3e+20}, "seebeck_coefficient_at_that_power_factor_microvolt_per_K": {"300 K": 99, "600 K": 145, "900 K": 157}, "with_a_coefficient_of_at_least_100_microvolt_per_K": {"highest_power_factor_over_relaxation_time_1e10_W_per_m_K2_s": {"300 K": 7.6}, "doping_at_that_power_factor_per_cm3": {"300 K": 1e+20}, "seebeck_coefficient_at_that_power_factor_microvolt_per_K": {"300 K": 101}}, "gap_of_these_bands_eV": 1.04}, "structure": {"cell": {"a": 4.191, "b": 14.253, "c": 10.485}, "sites": [["Sr", "4c", 0, 0.2793, 0.25], ["Y", "4a", 0, 0, 0], ["Cu", "4c", 0, 0.5212, 0.25], ["Te", "8f", 0, 0.3538, 0.5656], ["S", "4c", 0, 0.9357, 0.25]], "relaxed_in": "r²SCAN+rVV10", "starting_structure": "a calculated one from the Open Quantum Materials Database"}, "ground_state": {"method": "r²SCAN+rVV10", "program": "dft", "energy_above_hull_meV_per_atom": 25, "magnetic_order": "none"}, "notes_on_the_results": {"notes": ["The bands are r²SCAN's, corrected by a fit to HSE06's own levels at 36 k-points. Near the edges the fit misses a point that is left out of it by about 5 meV, on average.", "The bands have a gap of 1.04 eV, against a gap of 0.70 eV in r²SCAN with spin–orbit coupling.", "Within 0.3 eV of their top, the valence bands have maxima at Γ (one valley) and at Γ (one valley, 0.12 eV lower).", "The sums count the calculated bands' states within 1.2 eV of the band edges, with BoltzTraP2's limit on the Fermi function's argument (fd._FD_XMAX) set to 60. For the second set, our script finds the mean squared velocity at each energy in bins of 0.005 meV, on up to eight randomly shifted k-meshes.", "BoltzTraP2 interpolated the bands from 349 k-points that symmetry leaves distinct, and misses further points near the edges by about 1 meV. The crystal's lattice planes lie up to 10.5 Å apart, so each k-point near a band edge was put on a line of 12 across the zone, at right angles to those planes. As a check, the sums were repeated with lines of half as many, and with a Fourier series that is smoother from one line to the next, each time with other random shifts. That changes the given tables of Seebeck coefficients and conductivities by 4% or less, with a coefficient's size taken as at least 86 μV/K and at most 500.", "At 900 K and light doping, the undoped crystal's own electrons and holes shrink the second set's values. Those values then hang on the gap.", "The undoped values hang on the gap, and the coefficient above all on the assumption that electrons and holes have the same relaxation time. At 600 and 900 K they hold only for a perfect crystal, since a real one's defects can outnumber so few carriers. At 300 K so few carriers cross the gap that they aren't given.", "The highest power factor is sought among the dopings of 10¹⁷ to 10²¹ per cm³ that give the coefficient the carriers' own sign, and leave the Fermi level within 0.5 eV of the gap. At 300 K its coefficient is under 100 μV/K in size, so the carriers' own conduction of heat would leave a poor thermoelectric."]}, "run_times": {"this_property": ["r²SCAN single point, 2 runs (12 atoms): 12 s (48 k-points) and 19 s (144 k-points) on 4 vCPUs (AMD EPYC).", "r²SCAN single point with band energies (12 atoms, 96 k-points, bands at 99 k-points): 17 s on 16 vCPUs (AMD EPYC).", "r²SCAN single point with band energies (12 atoms, 96 k-points, bands at 8 k-points): 15 s on 4 vCPUs (AMD EPYC).", "r²SCAN+SOC single point with band energies, 5 runs (12 atoms, 81 k-points): from 16 s (bands at 12 k-points) to 47 s (bands at 84 k-points) on 16 vCPUs, summing to 2.6 min.", "Gaussian-process model of a hybrid's correction to the bands, 3 runs: 1 to 2 s each on 4 vCPUs, summing to 4 s.", "HSE06+SOC single point with band energies, 2 runs (12 atoms, 12 k-points, light settings): 2.0 min (bands at 12 k-points) and 2.6 min (bands at 18 k-points) on 16 vCPUs (AMD EPYC).", "r²SCAN+SOC single point with band energies, 2 runs (12 atoms, 81 k-points, bands at 86 k-points): 2.2 to 2.7 min each on 16 vCPUs (Intel Xeon).", "BoltzTraP2, band interpolation and Boltzmann transport, 3 runs (12 atoms, 7 bands): from 13 s (349 irreducible k-points) to 16 s (254 irreducible k-points) on 4 vCPUs (Intel Xeon), summing to 43 s.", "BoltzTraP2, band interpolation and search for valleys (12 atoms, 7 bands, 183 irreducible k-points): 4 s on 4 vCPUs (Intel Xeon).", "Together these used 3.4 vCPU-hours."]}}